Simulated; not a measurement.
{"formula": "PbBi2S4", "space_group": "Pnma", "property": "the elastic constants, and the bulk, shear and Young's moduli, in HSE06+D3", "method": {"name": "small strains in HSE06, starting from the crystal as relaxed in HSE06+D3", "program": "dft", "run_in": "HSE06+D3", "as_run": ["The DFT code strained the relaxed crystal in HSE06+D3. Its stresses are corrected for a coarse k-mesh by runs of r²SCAN+rVV10."], "in_general": "The crystal is relaxed in HSE06, with D3 dispersion if its ground state is in HSE06+D3 or has layers, chains or molecules, and strained slightly along each independent direction, in its magnetic order. Each cell's atoms are relaxed on a coarse k-mesh, and r²SCAN's change of stress on a fine one corrects for that, except in magnetic, correlated or nearly gapless insulators. The moduli are Hill's means at 0 K. The DFT code relaxes the crystal and each strained cell's atoms, and gives the stresses. Our own scripts combine them and fit the constants."}, "notes": ["The DFT code strained the relaxed crystal in HSE06+D3. Its stresses are corrected for a coarse k-mesh by runs of r²SCAN+rVV10."], "values": {"bulk_modulus_in_HSE06+D3_in_GPa": 60, "shear_modulus_in_HSE06+D3_in_GPa": 32, "Young's_modulus_in_HSE06+D3_in_GPa": 82}, "structure": {"cell": {"a": 11.545, "b": 4.022, "c": 14.32}, "sites": [["Pb", "4c", 0.2516, 0.25, 0.1512], ["Bi", "4c", 0.0661, 0.25, 0.891], ["Bi", "4c", 0.1043, 0.25, 0.4024], ["S", "4c", 0.0175, 0.25, 0.2141], ["S", "4c", 0.0532, 0.25, 0.5917], ["S", "4c", 0.2617, 0.25, 0.7992], ["S", "4c", 0.3334, 0.25, 0.5124]], "relaxed_in": "HSE06+D3", "starting_structure": "a measured one from the Crystallography Open Database"}, "notes_on_the_results": {"notes": ["Elastic constants in GPa (atoms relaxed under strains of about 1%, x along a and y in the plane of a and b): C₁₁ = 92.1, C₁₂ = 38.6, C₁₃ = 34.3, C₂₂ = 106, C₂₃ = 50.6, C₃₃ = 98.5, C₄₄ = 45.6, C₅₅ = 29.8, C₆₆ = 31.9.", "A polycrystal, by Hill's mean: bulk modulus 60.0 GPa, shear modulus 32.4 GPa, Young's modulus 82.4 GPa, Poisson's ratio 0.27.", "Held at HSE06+D3's lattice and not its own, and with its atoms relaxed, r²SCAN+rVV10 gives a bulk modulus of 71.7 GPa and a shear modulus of 32.8 GPa."]}, "run_times": {"this_calculation": ["r²SCAN+rVV10 relaxation in a fixed cell for the elastic constants, 7 runs (28 atoms, 32 k-points): from 28 s (6 steps) to 64 s (7 steps) on 16 vCPUs (AMD EPYC), summing to 4.9 min.", "HSE06+D3 relaxation in a fixed cell for the elastic constants, 6 runs (28 atoms, 6 k-points): from 34 s (6 steps) to 51 s (7 steps) on 16 vCPUs (AMD EPYC), summing to 4.0 min.", "r²SCAN+rVV10 single point for the elastic constants, 6 runs (28 atoms, 6 k-points): 13 to 14 s each on 4 vCPUs (AMD EPYC), summing to 79 s.", "r²SCAN+rVV10 single point for the elastic constants, 6 runs (28 atoms, 32 k-points): 8 to 10 s each on 16 vCPUs (AMD EPYC), summing to 50 s.", "Together these used 2.7 vCPU-hours."]}}